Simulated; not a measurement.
{"formula": "PdSb2S4", "space_group": "P2_1/c", "property": "electric field gradients and quadrupole couplings", "method": {"name": "r²SCAN+rVV10", "program": "dft", "known_error": "In our tests on 74 crystals, 83 quadrupole couplings of various elements lay typically 10% from the measured ones, and within 25% four times in five, though small ones can be far off."}, "notes": ["The gradients are for atoms at rest. Vzz is the tensor's principal value of largest size. A coupling is the size of eQVzz/h, for the isotope's tabulated quadrupole moment Q (Stone, IAEA, INDC(NDS)-0833, 2021). A site's number counts its element's sites in the structure's order.", "Spin–orbit coupling is left out, which can move the gradients at and beside Sb. In our tests it moved some heavy elements' by next to nothing, and Bi's in Bi₂Se₃ by over half.", "The remaining notes are on the crystal's structure and ground state.", "Without spin–orbit coupling, a narrow gap in r²SCAN+rVV10 of a compound of Sb, Te, Hg or Tl can be too wide as well as too narrow."], "caution": "Some of these results are doubtful; see the notes after them.", "structure": {"cell": {"a": 4.37, "b": 11.988, "c": 6.247, "beta": 97.14}, "sites": [["Pd", "2a", 0, 0, 0], ["Sb", "4e", 0.1462, 0.1499, 0.518], ["S", "4e", 0.1664, 0.6662, 0.6746], ["S", "4e", 0.2692, 0.5474, 0.2133]], "relaxed_in": "r²SCAN+rVV10", "starting_structure": "a guess, made by putting other elements into another crystal's structure, and relaxing or resizing it with learned potentials"}, "values": {"sites": {"Pd": {"Vzz_1e21_V_per_m2": null}, "Sb": {"Vzz_1e21_V_per_m2": -22.6, "asymmetry": 0.44, "Vzz_axis": "at 46° to its shortest bond (to S)", "isotope": "121Sb", "quadrupole_coupling_size_MHz": 296, "highest_NQR_line_MHz": 85.8}, "S1": {"Vzz_1e21_V_per_m2": 6.85, "asymmetry": 1.0, "isotope": "33S", "quadrupole_coupling_size_MHz": 11.5, "highest_NQR_line_MHz": 6.63}, "S2": {"Vzz_1e21_V_per_m2": 6.61, "asymmetry": 0.89, "isotope": "33S", "quadrupole_coupling_size_MHz": 11.1, "highest_NQR_line_MHz": 6.24}}}, "ground_state": {"method": "r²SCAN+rVV10", "program": "dft", "energy_above_hull_meV_per_atom": 0, "magnetic_order": "none"}, "notes_on_the_results": {"notes": ["In 10²¹ V/m², Vzz comes out as −5.31 (asymmetry 0.07) at Pd. That isn't given as a value, since it's what is left of large parts that cancel, on which our codes have disagreed.", "By Löwdin's projections, Sb's p orbital along the axis of Vzz holds 0.94 electrons, and the two across it 0.74 each on average. These counts move charge from anions to cations, so they compare only between sites with like neighbours, and to about 0.03 electron. In our tests such counts followed large changes of a gradient, but not always those of about 10%.", "Where the asymmetry is near 1, Vzz's sign and axis say little.", "The remaining notes are on the crystal's structure and ground state.", "The crystal's relaxation began in space group P-1 with 14 atoms in the primitive cell, and ended within 0.03 Å of the higher symmetry of space group P2_1/c."]}, "run_times": {"this_property": ["r²SCAN+rVV10 single point with electric field gradients (14 atoms, 120 k-points): 12 s on 16 vCPUs (AMD EPYC).", "r²SCAN+rVV10 single point (14 atoms, 120 k-points): 18 s on 16 vCPUs (AMD EPYC).", "Together these used 8.0 vCPU-minutes."]}}